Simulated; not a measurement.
{"formula": "Rb2BaPuF8", "space_group": "I-4m2", "property": "magnetic ground state among collinear orders", "method": {"name": "r²SCAN", "program": "dft", "known_error": "On compounds of Ce, Yb and the actinides in our tests, it told rightly whether a magnet has a net moment or is an antiferromagnet in 29 of 41, and gave moments to 30 of 43 that have no magnetic order."}, "notes": ["The moments are spins alone, and a site's is that within a sphere whose radius is about 0.4 of its atom's shortest bond.", "The values with spin–orbit coupling rest on a further run, with no atom moved and the spins started along c. All the others leave it out. A small change in an actinide's spin doesn't show that the coupling matters little.", "A partly filled 5f shell has several states in r²SCAN, and a calculation can end in one that is up to 0.1 eV per atom above the lowest, with another gap and another ranking of the magnetic orders.", "The moments on plutonium are the spins alone, without the orbital moment, which opposes the spin and is usually as large or larger. The real moments on plutonium, and their order, may be quite different, or they may vanish.", "r²SCAN puts the filled 5f levels of plutonium too high and the empty ones too low, so the real gap may be much wider than r²SCAN's, as it was by 1.5 to 2 eV in our tests of three dioxides."], "caution": "Some of these results are doubtful; see the notes after them.", "values": {"magnetic_order": "ferromagnetic", "kind_of_order_is_decided_in_this_method": false, "net_moment_μB_per_formula_unit": 4.0, "magnetisation_T": 0.21, "site_moments_μB": {"Pu": 3.6}, "with_spin_orbit": {"sizes_of_spin_moments_μB": {"Pu": 3.45}, "net_spin_moment_μB_per_formula_unit": 3.85}, "without_it_on_the_same_k_points": {"sizes_of_spin_moments_μB": {"Pu": 3.6}, "net_spin_moment_μB_per_formula_unit": 4.0}, "list_of_orders_from_another_structure_or_filling": [{"order": "spins opposed in all of the Pu–Pu pairs at 6.17 Å and half at 7.32 Å", "energy_meV_per_magnetic_atom": -45}, {"order": "spins opposed in none of the Pu–Pu pairs at 6.17 Å and all at 7.32 Å", "energy_meV_per_magnetic_atom": -0.2}, {"order": "parallel spins", "energy_meV_per_magnetic_atom": 0}, {"order": "spins opposed in half of the Pu–Pu pairs at 6.17 Å and half at 7.32 Å", "energy_meV_per_magnetic_atom": 0.1}]}, "structure": {"cell": {"a": 6.17, "c": 11.765}, "sites": [["Rb", "2a", 0, 0, 0], ["Rb", "2c", 0, 0.5, 0.25], ["Ba", "2b", 0, 0, 0.5], ["Pu", "2d", 0, 0.5, 0.75], ["F", "16j", 0.2061, 0.2816, 0.6367]], "relaxed_in": "r²SCAN", "starting_structure": "a calculated one from the Alexandria database"}, "ground_state": {"method": "r²SCAN", "program": "dft", "energy_above_hull_meV_per_atom": 1}, "notes_on_the_results": {"notes": ["By their coarse meshes of k-points, the list's energies can be several meV off.", "The magnetic order is undecided, since the lowest states are too close to rank with confidence. One of them has opposed spins and no net moment, and the values are for another.", "This is the lowest state found from four collinear starts. The list's distances and energies, per Pu, are from rougher runs with fewer k-points, on the structure to which parallel spins first relaxed. With the two compared states relaxed and with the full k-points, the best other state lies within 0.1 meV per Pu of it.", "Parallel spins gain 53 meV per Pu by a distortion that changes the crystal's symmetry, to which an opposed order led, and the comparison allows for that. Much of that gain may come from another filling of the f orbitals, and not from the atoms' moves.", "A distortion to a lower symmetry strains the crystal by up to 0.4% and shifts atoms by up to 0.02 Å, which is averaged out in the structure that is given.", "The list is from before parallel spins gained 53 meV per Pu, so its differences hold much of that gain, and aren't couplings of the spins."]}}